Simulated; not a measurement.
{"formula": "Sr2Ta2O5N", "space_group": "P4/mmm", "property": "orbital make-up of the electronic states", "method": {"name": "r²SCAN, with Löwdin's projections of the states", "program": "our DFT code", "known_error": "In our tests on 61 crystals, our DFT code and VASP agreed within 0.05 eV on a centre and 1 point on a share nine times in ten, but another choice of orbitals often changes a share by 10 to 60% of itself, and typically moves a centre by 0.1 eV, or by 0.3 for an early metal's d and 0.7 for a metal's p."}, "notes": ["Our DFT code projects the states on free atoms' orbitals, made orthogonal by Löwdin's method, and our own script averages over energy, so counts and shares are approximate.", "A shell's centre is the mean energy of the middle 80% of its filled states, over all its element's atoms, and its marks are the means around their 10% and 90% points. Its count includes its share of the bonds, so a formally empty shell has one too.", "What a shell has below the lowest energy that is counted, as in the 2s bands of N, O and F, is left out, so its count can be short.", "Energies are from the Fermi level, and states are counted down to −12 eV. A shell may have gaps between its marks, so its centre is a mean and needn't be a level. Weight in a distant band can pull a mark far out, and the centre too.", "Densities of states are of both spins, and are converged to about 5%, except beside narrow peaks and in dips. Those at the Fermi level are averaged over about 0.1 eV, so beside a steep edge they take in its tail.", "The rest of the states lies in shells that aren't named, such as most elements' outer s, or in no orbital, as between the atoms. Most metals' empty p shells aren't projected on, so their neighbours' counts and shares take in part of that weight.", "The empty d shell of Sr is projected on for the shares, and not for the counts.", "The d shell of Sr is wide enough to take in part of the neighbours' states, so its weight at the Fermi level can be too high.", "These states are calculated without spin–orbit coupling, which would split Ta 5d."], "structure": {"cell": {"a": 4.016, "c": 8.12}, "sites": [["Sr", "1a", 0, 0, 0], ["Sr", "1b", 0, 0, 0.5], ["Ta", "2h", 0.5, 0.5, 0.2555], ["O", "1c", 0.5, 0.5, 0], ["O", "4i", 0, 0.5, 0.2429], ["N", "1d", 0.5, 0.5, 0.5]], "relaxed_in": "r²SCAN", "starting_structure": "a calculated one from the Open Quantum Materials Database"}, "values": {"filled_shells": {"Ta 5d": {"electrons_per_atom": 2.7, "centre_eV": -6.21, "lower_mark_eV": -8.5, "upper_mark_eV": -0.5}, "O 2p": {"electrons_per_atom": 5.1, "centre_eV": -6.28, "lower_mark_eV": -8.3, "upper_mark_eV": -4.4}, "N 2p": {"electrons_per_atom": 4.3, "centre_eV": -4.37, "lower_mark_eV": -6.9, "upper_mark_eV": -3.3}}, "states_at_the_fermi_level_per_eV_per_atom": 0.18, "mean_states_per_eV_per_atom_in_ranges_from_the_fermi_level": {"−1.5 to 0 eV": 0.067, "−0.3 to 0 eV": 0.17, "0 to 0.3 eV": 0.21, "0 to 1.5 eV": 0.24}, "shares_at_the_fermi_level_percent": {"Ta 5d": 84, "O 2p": 9, "Sr 4d": 5, "N 2p": 1, "the rest": 2}, "states_at_the_fermi_level_per_eV_per_atom_of_its_element": {"Sr 4d": 0.046, "Ta 5d": 0.78, "O 2p": 0.032, "N 2p": 0.015}}, "ground_state": {"method": "r²SCAN", "program": "our DFT code", "energy_above_hull_meV_per_atom": 27, "magnetic_order": "none"}, "notes_on_the_results": {"notes": ["Within 1.5 eV of the Fermi level the density of states, per eV and atom and averaged over about 0.1 eV, is highest (0.29) at the upper end of that range. Unaveraged, it is under 0.002, as in a gap or a very light band, from about −2.98 to −0.88 eV."]}, "run_times": {"this_property": ["Our DFT code, r²SCAN single point with density of states, 2 runs (10 atoms, 405 k-points, 2,048-point k-mesh for the density of states): 12 to 13 s each on 16 vCPUs (AMD EPYC).", "Of these, the runs added for the analysis of the shells (methods run: r²SCAN) used 3.2 vCPU-minutes.", "Of these, the runs added for the analysis of the Fermi level (methods run: r²SCAN) used 3.5 vCPU-minutes.", "A calculation may also rest on runs that weren't added for it."]}}